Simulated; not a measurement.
{"formula": "SnH4", "space_group": "C2/c", "property": "effective masses", "method": {"name": "r²SCAN+rVV10 without spin–orbit coupling or phonons, as the bare bands' conductivity masses, averaged over each edge's carriers at 300 K", "program": "The DFT code and BoltzTraP2 26.3.1", "known_error": "We have no test on crystals of molecules, whose masses depend strongly on the functional, and whose real carriers often hop as small polarons."}, "notes": ["A carrier's mass is the harmonic mean over directions.", "The distance to the next band is the least at one k-point, among the states within 0.1 eV of the edge.", "Coordinates of k are in the reciprocal axes of the conventional cell.", "The remaining notes are on the crystal's structure and ground state.", "A real form can lie above another if it is made at high pressure or temperature. DFT can also misrank two forms, as r²SCAN puts rutile above anatase, and hcp Co above bcc.", "In a crystal of molecules, the gap in r²SCAN+rVV10 was typically 35 to 45% narrower than by G₀W₀ in our tests."], "structure": {"cell": {"a": 8.839, "b": 4.413, "c": 8.859, "beta": 121.92}, "sites": [["Sn", "4e", 0, 0.0444, 0.25], ["H", "8f", 0.0472, 0.2694, 0.4268], ["H", "8f", 0.1798, 0.1797, 0.8055]], "relaxed_in": "r²SCAN+rVV10", "starting_structure": "a measured one, of the deuterated compound, from the Crystallography Open Database"}, "values": {"electron_mass_mₑ": 0.54, "electron_masses_by_direction_mₑ": {"at 2° from a": 0.43, "along b": 0.54, "at 2° from the normal to the ab plane": 0.75}, "electron_density_of_states_mass_mₑ": 1.5, "effective_density_of_conduction_states_at_300_K_per_cm3": 4.5e+19, "conduction_bottom_at": "near k = (0.52, 0.49, −0.37)", "distance_to_the_next_conduction_band_eV": 0.1, "hole_mass_mₑ": 1.5, "hole_masses_by_direction_mₑ": {"at 6° from [10−1]": 0.65, "at 6° from [101]": 3.6, "along b": 5.5}, "hole_density_of_states_mass_mₑ": 5.3, "effective_density_of_valence_states_at_300_K_per_cm3": 3.1e+20, "valence_top_at": "near k = (0, 0.27, 0)", "distance_to_the_next_valence_band_eV": 0.14}, "ground_state": {"method": "r²SCAN+rVV10", "program": "dft", "energy_above_hull_meV_per_atom": 259, "magnetic_order": "none"}, "notes_on_the_results": {"notes": ["The remaining notes are on the crystal's structure and ground state.", "Another structure of this formula, one from the Materials Project in space group Cmcm, lies 53 meV per atom below the crystal."]}, "run_times": {"this_property": ["r²SCAN+rVV10 single point with band energies, 5 runs (10 atoms, 64 k-points): from 5 s (bands at 112 k-points) to 12 s (bands at 320 k-points) on 16 vCPUs (Intel Xeon), summing to 46 s.", "r²SCAN+rVV10 single point with band energies (10 atoms, 64 k-points, bands at 2 k-points): 5 s on 4 vCPUs (Intel Xeon).", "BoltzTraP2, band interpolation and Boltzmann transport (10 atoms, 6 bands, 632 irreducible k-points): 10 s on 4 vCPUs (Intel Xeon).", "Together these used 13 vCPU-minutes."]}}